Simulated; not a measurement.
{"film": "amorphous Ga₂O₃", "defect": "an oxygen vacancy", "method": "Plane-wave PAW DFT in VASP 6.6.1, with the potentials In_d, Ga_d_GW, Zn, O and H, at 450 eV, in a periodic amorphous cell of about 72 metal atoms, made self-consistent at the one k-point (¼, ¼, ¼). Each run begins with a rough one in PBEsol, which in a charged cell gives a BRMIX warning, as it starts from neutral atoms. Every run is a single point at a structure that r²SCAN relaxed in our DFT code, in a cell that a learned potential had quenched. A defect's structure is a minimum from a search about one site. It needn't be the lowest there, nor its charge the stable one. The cell has one defect for about 100 O, and a uniform background cancels any charge. Its O are matched to the perfect film's by the least movement, which also names any vacant site, and a distance from the defect is from the nearest of that site and its H. r²SCAN and LAK are meta-GGAs, and HSE06 is a screened hybrid. A shift is a core electron's binding energy, as XPS sees it, less its element's mean in the perfect cell. An initial-state shift has no hole, and is that of the depth of r²SCAN's 1s level, for the metals too. A shift with the hole comes from the cost in total energy of taking an electron from one atom's O 1s, In 3d, Ga 2p or Zn 2p shell and out of the cell, while the valence electrons relax, without spin, and the atoms and the other core electrons are held. That cost less the 1s level's depth is set against its mean over eight O, or two atoms of that metal, drawn at random from the perfect cell, and the difference is added to the initial-state shift. A defect's cell is aligned with the perfect one on the levels of the half of the atoms that lie furthest from the defect. The atoms described are any hydroxyl's O, the nearest metal to any H on metal and, where electrons are trapped, the nearby metal or pair of metals whose spheres gain most s electrons in r²SCAN. Beside an H, those must also match the metals that hold the electrons in our DFT code. If that leaves no O or no metal, the most changed one is added, which is that within 4 Å whose 1s level the defect moves most, up or down. In, Ga and Zn count as bonded to O within 2.65, 2.35 and 2.5 Å, and to H within 2.45, 2.2 and 2.25, and H to O within 1.3.", "film's_making": "The film is modelled by 8 cubic, periodic and stoichiometric cells of 180 atoms, with no surface and no hydrogen of their own. A learned potential cooled each from a melt, at 10 K/ps from 1,900 to 700 K, at no pressure. r²SCAN relaxed the cells to zero pressure, though a cube keeps a shear stress of about 1 GPa, and aged them: it put a vacancy (neutral, and +2) or a proton at each O, or a hydride beside each metal atom, relaxed, undid that and relaxed again, and kept any form that was over 0.04 eV lower with no O–O or metal–metal bond. A wider search can still find lower ones. A sputtered or ALD film isn't made so, and its structure may differ.", "known_errors": "An initial-state shift can have the wrong sign beside a defect: in our first 450 or so defects, r²SCAN's hole added 0.4 to 1.0 eV at a hydroxyl, and took 0.3 to 1.0 eV from a metal with trapped electrons, 0.2 ± 0.1 from a hydride's metal and 0.1 ± 0.2 from an O beside a vacancy. Beside a charged defect that was alone, with no free carriers, the shifts would be roughly 0.2 eV higher for each positive charge and lower for each negative one, which can be 100% of them, and that isn't added. The few drawn atoms leave the zero of the shifts with a hole unsure by about 0.04 eV, or 8% of a shift of 0.5 eV. In five defects' cells, a cutoff of 600 eV or four k-points moved r²SCAN's shifts by at most 0.01 eV, or 2% of their mean size. Between gases, such shifts were within about 5% of those of PySCF with all electrons, though each metal had only two or three gases. No larger cell was tried, and no second code has repeated a film.", "lab_check": "Against hydroxyls' measured O 1s shifts in eight crystalline hydroxides and oxyhydroxides, r²SCAN's were 14% (0.16 eV) off on average, mostly too small, which passes our bar of 25%. LAK's and HSE06's were 12% off. In amorphous InGaZnO₄, ZnGa₂O₄ and ZnAl₂O₄, seven separations of O 1s from a metal's line, less the same in that metal's own oxide, were 92% (0.23 eV) off in r²SCAN, which misses that bar, though the sources themselves scatter by 0.1 to 0.3 eV. The shifts of metal–metal bonds in GaSe and InSe had the right sign and were 33% too small, but are too few for a test. No shift at a vacancy or a hydride was checked.", "series": "XPS shifts: oxygen vacancies in amorphous Ga₂O₃", "cell": {"name": "cell 5, site 136", "atoms_with_no_defect": "Ga72 O108", "side_Å": 12.87, "film's_density_g/cm³": 5.26}, "charge": "0", "metals_about_the_vacant_site_in_the_perfect_film": "Ga3", "atoms_within_4_Å_of_the_defect_or_described_below,_by_their_numbers_in_this_cell,_xyz_in_Å": "the vacant site: 0.00 0.00 0.00; Ga 36: 1.07 -0.92 -0.22; Ga 60: 0.65 1.56 -0.06; O 150: -0.60 -1.57 -1.13; Ga 58: -2.09 -0.94 -0.32; O 170: -0.96 2.51 0.19; O 156: -2.54 0.17 1.12; O 74: -0.17 1.60 -2.34; O 100: 2.06 -0.76 -1.89; O 144: 2.85 -0.61 0.73; O 172: 1.02 -2.85 0.18; O 103: 1.54 2.04 1.68; Ga 45: -2.30 1.94 1.32; O 122: 2.21 2.23 -1.08; O 84: -2.81 -0.18 -1.84; Ga 16: -1.52 0.57 -2.97; Ga 33: 2.91 0.83 1.86; O 104: -2.72 -2.23 0.84; Ga 55: -0.11 -3.41 -1.27; Ga 26: 2.93 0.82 -2.02; O 177: 0.33 -1.57 3.39", "about_this_form": ["The film doesn't go back once this defect is undone, so its changes include a lasting rearrangement."], "atoms": [{"line": "O 1s of atom 172", "is": "the most changed O within 4 Å", "neighbours_(and_how_many_O_each_metal_has)": "Ga at 1.83 Å (4 O), Ga at 1.93 Å (5 O), Ga at 1.97 Å (4 O)", "from_the_defect_Å": 3.03, "in_the_perfect_film": "Ga at 1.84 Å (4 O), Ga at 1.88 Å (5 O), Ga at 1.89 Å (4 O)", "moved_from_there_Å": 0.14, "initial-state_shift_in_r²SCAN_eV": -0.46, "of_which_the_change_from_the_perfect_film_eV": -0.94, "shift_with_the_hole_eV": {"r²SCAN": -0.54, "LAK": -0.54, "HSE06": -0.56}}, {"line": "Ga 2p of atom 60", "is": "a metal with a share of the trapped electrons", "neighbours": "O at 1.89, 1.98 and 2.02 Å; nearest metal Ga at 2.52 Å", "from_the_defect_Å": 1.69, "in_the_perfect_film": "O at 1.83, 1.91, 1.92, 2.03 and 2.16 Å; nearest metal Ga at 3.13 Å", "moved_from_there_Å": 0.36, "s_electrons_gained_in_r²SCAN": 0.14, "initial-state_shift_in_r²SCAN_eV": -0.2, "of_which_the_change_from_the_perfect_film_eV": -0.46, "shift_with_the_hole_eV": {"r²SCAN": -0.66, "LAK": -0.67, "HSE06": -0.72}}, {"line": "Ga 2p of atom 36", "is": "a metal with a share of the trapped electrons", "neighbours": "O at 1.94, 1.97, 2.01 and 2.04 Å; nearest metal Ga at 2.52 Å", "from_the_defect_Å": 1.43, "in_the_perfect_film": "O at 1.83, 1.84, 1.86 and 1.88 Å; nearest metal Ga at 3.00 Å", "moved_from_there_Å": 0.38, "s_electrons_gained_in_r²SCAN": 0.05, "initial-state_shift_in_r²SCAN_eV": -0.38, "of_which_the_change_from_the_perfect_film_eV": -0.64, "shift_with_the_hole_eV": {"r²SCAN": -0.81, "LAK": -0.84, "HSE06": -0.86}}], "other_atoms_within_4_Å": {"columns": "the atom (and its neighbours), its distance from the defect in Å, its initial-state shift in r²SCAN, and the change in that from the perfect film, in eV", "rows": ["O 150 (Ga3) 2.03 -0.41 -0.18", "Ga 58 (4 O, was 5 O) 2.31 0.13 0.10", "O 170 (Ga3) 2.70 -0.10 -0.01", "O 156 (Ga3) 2.78 0.28 0.50", "O 74 (Ga2, was Ga3) 2.84 -0.60 -0.46", "O 100 (Ga3) 2.90 -0.28 -0.63", "O 144 (Ga3) 3.00 -0.33 -0.70", "O 103 (Ga3) 3.06 -0.32 -0.18", "Ga 45 (4 O) 3.29 -0.06 0.17", "O 122 (Ga3) 3.32 -0.03 -0.42", "O 84 (Ga3) 3.37 0.36 0.10", "Ga 16 (4 O) 3.38 -0.12 -0.13", "Ga 33 (4 O) 3.55 0.14 -0.28", "O 104 (Ga3) 3.62 0.13 0.12", "Ga 55 (5 O, was 4 O) 3.64 -0.04 -0.18", "Ga 26 (4 O) 3.65 -0.01 -0.39", "O 177 (Ga2) 3.75 -0.97 0.11"]}, "initial-state_shifts_in_r²SCAN_of_the_cell's_107_O": {"mean_change_from_the_perfect_film_of_the_12_within_4_Å_eV": -0.22, "greatest_eV": {"here": 1.38, "at_the_same_sites_in_the_perfect_film": 1.3}, "number_over_+0.8_eV": {"here": 1, "at_the_same_sites_in_the_perfect_film": 1}}, "mean_seconds_for_one_hole_on_16_vCPUs,_with_the_last_two_starting_from_r²SCAN's_orbitals": {"the start in PBEsol": 261, "r²SCAN": 318, "LAK": 342, "HSE06": 2330}, "run_times": ["r²SCAN ground state, with core levels and field gradients, in VASP, 2 runs (179 to 180 atoms): 735 to 764 s each on 16 vCPUs (AMD EPYC).", "single points with a core hole in r²SCAN, then LAK, then HSE06, in VASP, 3 runs (179 atoms): 2,470 to 4,420 s each on 16 vCPUs (AMD EPYC, Intel Xeon).", "LAK ground state, with core levels and field gradients, in VASP (179 atoms): 786 s on 16 vCPUs (AMD EPYC).", "HSE06 ground state, with core levels and field gradients, in VASP (179 atoms): 2,252 s on 16 vCPUs (Intel Xeon)."]}